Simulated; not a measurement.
{"formula": "FeSe", "space_group": "Cmme", "property": "the elastic constants, and the bulk, shear and Young's moduli, in a hybrid", "method": {"name": "small strains in a hybrid, starting from the crystal as relaxed in PBE0", "program": "dft", "run_in": "PBE0", "as_run": ["The DFT code strained the relaxed crystal in PBE0. Its stresses aren't corrected for its coarse k-mesh, since we make no such correction for a magnetic insulator."], "by_quantity": ["bulk modulus: PBE0, Hill's mean"], "in_general": "The crystal is strained slightly along each independent direction, in the hybrid that relaxed it and its own magnetic order. Each cell's atoms are relaxed on a coarse k-mesh, and r²SCAN's change of stress on a fine one corrects for that, except in a magnetic or correlated insulator, or where a strain nearly closes r²SCAN's gap. The moduli are Hill's means at 0 K. The DFT code relaxes the crystal and each strained cell's atoms, and gives the stresses. Our own scripts combine them and fit the constants."}, "notes": ["The DFT code strained the relaxed crystal in PBE0. Its stresses aren't corrected for its coarse k-mesh, since we make no such correction for a magnetic insulator."], "caution": "Some of these results are doubtful; see the notes after them.", "structure": {"cell": {"a": 5.428, "b": 5.833, "c": 6.296}, "sites": [["Fe", "4a", 0.25, 0, 0], ["Se", "4g", 0, 0.25, 0.2307]], "relaxed_in": "PBE0", "starting_structure": "a measured one from the Crystallography Open Database"}, "values": {"bulk_modulus_in_GPa": 11, "shear_modulus_in_GPa": 8, "Young's_modulus_in_GPa": 20}, "notes_on_the_results": {"notes": ["Elastic constants in GPa (atoms relaxed under strains of about 1%, x along a and y in the plane of a and b): C₁₁ = 77.8, C₁₂ = 10.1, C₁₃ = 1.4, C₂₂ = 72.3, C₂₃ = 1.3, C₃₃ = 3.1, C₄₄ = 1.4, C₅₅ = 1.9, C₆₆ = 17.6.", "A polycrystal, by Hill's mean: bulk modulus 11.4 GPa, shear modulus 8.2 GPa, Young's modulus 19.8 GPa, Poisson's ratio 0.21. The crystal is so anisotropic that the mean is only a rough guide, since Reuss's and Voigt's bounds put the bulk modulus between 3.0 and 19.9 GPa and the shear modulus between 2.8 and 13.5 GPa."], "on_the_method": {"caveats": ["Its layers, chains or molecules are all but unbound in this functional, so its volume probably depends on where the relaxation stopped."]}}, "run_times": {"this_calculation": ["PBE0 relaxation in a fixed cell for the elastic constants, 7 runs (8 atoms, 48 k-points, spin-polarised): from 20 s (1 step) to 41 s (5 steps) on 16 vCPUs (AMD EPYC), summing to 4.0 min."]}}